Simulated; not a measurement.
{"formula": "PdPt10In6", "space_group": "C2/m", "property": "orbital make-up of the electronic states", "method": {"name": "r²SCAN, with Löwdin's projections of the states", "program": "our DFT code", "known_error": "In our tests on 61 crystals, our DFT code and VASP agreed within 0.05 eV on a centre and 1 point on a share nine times in ten, but another choice of orbitals often changes a share by 10 to 60% of itself, and typically moves a centre by 0.1 eV, or by 0.3 for an early metal's d and 0.7 for a metal's p."}, "notes": ["Our DFT code projects the states on free atoms' orbitals, made orthogonal by Löwdin's method, and our own script averages over energy, so counts and shares are approximate.", "A shell's centre is the mean energy of the middle 80% of its filled states, over all its element's atoms, and its marks are the means around their 10% and 90% points. Its count includes its share of the bonds, so a formally empty shell has one too.", "Energies are from the Fermi level, and states are counted down to −12 eV, or −17 for In 5s and In 5p. A shell may have gaps between its marks, so its centre is a mean and needn't be a level. Weight in a distant band can pull a mark far out, and the centre too.", "Densities of states are of both spins, and are converged to about 5%, except beside narrow peaks and in dips. Those at the Fermi level are averaged over about 0.1 eV, so beside a steep edge they take in its tail.", "The rest of the states lies in shells that aren't named, such as most elements' outer s, or in no orbital, as between the atoms. Most metals' empty p shells aren't projected on, so their neighbours' counts and shares take in part of that weight.", "These states are calculated without spin–orbit coupling, which would split In 5p and Pt 5d."], "values": {"filled_shells": {"Pd 4d": {"electrons_per_atom": 9.4, "centre_eV": -2.85, "lower_mark_eV": -4.6, "upper_mark_eV": -1.4}, "Pt 5d": {"electrons_per_atom": 9.0, "centre_eV": -3.15, "lower_mark_eV": -5.3, "upper_mark_eV": -1.2}, "In 5s": {"electrons_per_atom": 1.1, "centre_eV": -6.54, "lower_mark_eV": -9.2, "upper_mark_eV": -1.5}, "In 5p": {"electrons_per_atom": 2.0, "centre_eV": -4.34, "lower_mark_eV": -7.8, "upper_mark_eV": -1.0}}, "states_at_the_fermi_level_per_eV_per_atom": 0.31, "mean_states_per_eV_per_atom_in_ranges_from_the_fermi_level": {"−1.5 to 0 eV": 0.66, "−0.3 to 0 eV": 0.38, "0 to 0.3 eV": 0.27, "0 to 1.5 eV": 0.32}, "shares_at_the_fermi_level_percent": {"Pt 5d": 57, "In 5p": 22, "In 5s": 6, "Pd 4d": 4, "the rest": 11}, "states_at_the_fermi_level_per_eV_per_atom_of_its_element": {"Pd 4d": 0.21, "Pt 5d": 0.3, "In 5s": 0.052, "In 5p": 0.19}}, "structure": {"cell": {"a": 8.871, "b": 12.244, "c": 5.643, "beta": 105.9}, "sites": [["Pd", "2a", 0, 0, 0], ["Pt", "4g", 0, 0.3319, 0], ["Pt", "4h", 0, 0.3323, 0.5], ["Pt", "4i", 0.3235, 0, 0.6756], ["Pt", "8j", 0.1749, 0.1677, 0.3144], ["In", "4i", 0.3456, 0, 0.1883], ["In", "8j", 0.146, 0.1592, 0.7939]], "relaxed_in": "r²SCAN", "starting_structure": "a calculated one from the Alexandria database"}, "ground_state": {"method": "r²SCAN", "program": "our DFT code", "energy_above_hull_meV_per_atom": 53, "magnetic_order": "none"}, "notes_on_the_results": {"notes": ["Within 1.5 eV of the Fermi level the density of states, per eV and atom and averaged over about 0.1 eV, is highest (1.32) at the lower end of that range. Within 1.5 eV of the Fermi level it is lowest (0.23) at +0.45 eV."]}, "run_times": {"this_property": ["Our DFT code, r²SCAN single point with density of states (17 atoms, 175 k-points, 1,200-point k-mesh for the density of states): 3.5 min on 16 vCPUs (Intel Xeon)."]}}